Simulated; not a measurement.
{"formula": "Mg2Ru5GaB2", "space_group": "Pmc2_1", "property": "relaxed structure and formation energy", "method": {"name": "r²SCAN", "program": "dft", "known_error": "On alloys and other crystals with few anions or none in our tests, it missed measured formation enthalpies by 0.05 eV per atom and volumes by 1.5% on average. Its competing phases and elements may have used any of our builds. Put on one zero, their energies agreed within 0.13 meV per atom in nine of ten, but about one magnetic run in fifty ended in another state."}, "notes": ["A learned potential took the relaxation's first steps, and DFT finished it. No distortion of lower symmetry was looked for, except any that an order of spins or orbitals brings, so the crystal may be unstable against one.", "The hull is built from a list of measured and predicted phases of these elements, in the same method. Most of those were relaxed by a learned potential and then loosely by DFT, which in a few left the potential's cell as it was.", "In our tests the cohesive energies of 22 transition metals missed by 0.4 eV per atom on average, and a compound carries its elements' errors in proportion.", "The states at the Fermi level are averaged over about 0.1 eV.", "A label such as Mg1 counts that element's sites, in the structure's order.", "Our list of phases has no other structure of this formula, so none was compared.", "The calculation leaves out spin–orbit coupling, which is strong on Ru, and can change or remove the moments, and with them the order and any gap."], "caution": "Some of these results are doubtful; see the notes after them.", "values": {"formation_energy_eV_per_atom": -0.25, "energy_above_hull_meV_per_atom": 54, "cohesive_energy_eV_per_atom": 5.26, "band_gap_eV": 0.0, "states_at_fermi_level_per_eV_per_atom": 0.68, "unenhanced_sommerfeld_coefficient_mJ_per_K2_per_mol_of_atoms": 1.6, "density_g_per_cm3": 8.37, "volume_Å3_per_atom": 12.8, "magnetic_order": "antiferromagnetic", "kind_of_order_is_decided_in_this_method": false, "net_moment_μB_per_formula_unit": 0.0, "dimensions_of_bonding": 3, "is_polar": true, "nearest_neighbours_Å": {"Ru–B": 2.12, "Mg–B": 2.55, "Ru–Ga": 2.56}, "neighbours": {"Mg1": "2 B at 2.55 and 2.96 Å, 10 Ru at 2.77 to 2.90 Å, 2 Mg at 2.93 Å and 1 Ga at 3.06 Å [1 more B at 3.14 Å]", "Mg2": "3 B at 2.70 Å, 10 Ru at 2.75 to 2.94 Å and 2 Mg at 2.93 Å", "Ru1 and Ru4": "2 B at 2.17 to 2.19 Å (84 to 85° apart), 5 Ru at 2.55 to 2.93 Å, 2 Ga at 2.56 to 2.58 Å and 4 Mg at 2.78 to 2.90 Å", "Ru2 and Ru5": "2 B at 2.12 to 2.14 Å (86 to 87° apart), 2 Ga at 2.59 to 2.60 Å, 6 Ru at 2.79 to 2.93 Å and 4 Mg at 2.84 to 2.94 Å", "Ru3": "4 B (2 at 2.22 and 2 at 2.24 Å), 6 Ru at 2.55 to 2.93 Å and 4 Mg (2 at 2.75 and 2 at 2.77 Å)", "Ga": "8 Ru at 2.56 to 2.60 Å, 2 Ga at 2.93 Å and 1 Mg at 3.06 Å", "B1": "6 Ru (2 at 2.12, 2 at 2.19 and 2 at 2.24 Å) and 2 Mg at 2.55 and 2.70 Å", "B2": "6 Ru (2 at 2.14, 2 at 2.17 and 2 at 2.22 Å) and 3 Mg (2 at 2.70 and 1 at 2.96 Å)"}, "lowest_mixture_of_other_formulas": [{"formula": "Mg2Ru5B4", "space_group": "Pbam", "share_of_atoms": 0.55, "formation_energy_eV_per_atom": -0.385, "structure_is_from": "the Materials Project"}, {"formula": "MgRu2Ga2", "space_group": "P4/mbm", "share_of_atoms": 0.25, "formation_energy_eV_per_atom": -0.324, "structure_is_from": "OQMD"}, {"formula": "Ru", "share_of_atoms": 0.117}, {"formula": "Mg3Ru2", "space_group": "P4_132", "share_of_atoms": 0.083, "formation_energy_eV_per_atom": -0.138, "structure_is_from": "the Materials Project"}], "energy_above_that_mixture_meV_per_atom": 54}, "structure": {"cell": {"a": 2.926, "b": 9.413, "c": 9.297}, "sites": [["Mg", "2a", 0, 0.083, 0], ["Mg", "2a", 0, 0.4167, 0.3733], ["Ru", "2b", 0.5, 0.0194, 0.7492], ["Ru", "2b", 0.5, 0.1779, 0.4927], ["Ru", "2b", 0.5, 0.246, 0.1925], ["Ru", "2b", 0.5, 0.3361, 0.9196], ["Ru", "2b", 0.5, 0.4545, 0.6323], ["Ga", "2a", 0, 0.2427, 0.7139], ["B", "2a", 0, 0.1323, 0.3339], ["B", "2a", 0, 0.3867, 0.0841]], "relaxed_in": "r²SCAN", "before_relaxation": {"source": "a calculated one from the Alexandria database", "space_group": "P4/mbm", "cell": {"a": 9.435, "c": 2.937}, "sites": [["Mg", "4g", 0.1768, 0.6768, 0], ["Ru", "2c", 0, 0.5, 0.5], ["Ru", "8j", 0.0685, 0.2155, 0.5], ["Ga", "2a", 0, 0, 0], ["B", "4g", 0.3748, 0.8748, 0]]}}, "notes_on_the_results": {"notes": ["The crystal's relaxation began in space group P4/mbm with 20 atoms in the primitive cell, and didn't keep that symmetry.", "The formation energy is relative to hcp Mg, hcp Ru, α-Ga and α-rhombohedral B.", "The magnetic order is undecided, since the lowest states are too close to rank with confidence. DFT often gives a metal weak moments that the real one lacks, so this one's may not be real."]}, "run_times": {"relaxation_and_ground_state": ["The learned potential PET-MAD, first guess at the structure, which DFT may not use (20 atoms): 10 s on 4 vCPUs (AMD EPYC).", "r²SCAN single point, 4 runs (20 atoms): from 23 s (126 k-points, light settings) to 72 s (126 k-points, spin-polarised, light settings) on 4 vCPUs (Intel Xeon), summing to 3.2 min.", "r²SCAN single point, 76 runs (spin-polarised): from 10 s to 5.4 min (both of those: 20 atoms, 126 k-points, light settings) on 16 vCPUs, summing to 63 min.", "r²SCAN relaxation, 8 runs (spin-polarised): from 20 s (40 atoms, 72 k-points, 4 steps) to 5.7 min (20 atoms, 360 k-points, 6 steps) on 16 vCPUs, summing to 13 min.", "r²SCAN single point, 7 runs (20 atoms, 126 k-points, spin-polarised, light settings): 64 s to 6.3 min each on 16 vCPUs, summing to 22 min.", "r²SCAN single point with band energies (20 atoms, 360 k-points, bands at 257 k-points, spin-polarised): 1.8 min on 16 vCPUs (AMD EPYC).", "Together these used 27 vCPU-hours."]}}